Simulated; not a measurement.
{"formula": "YbPdPb", "space_group": "P-62m", "property": "surface energy and work function", "of": {"face": "(1 1 -2 1)", "terminations": ["Pd, with Pb at 0.12 Å beneath it as cut", "2 Pd, with 2 Yb at 0.28 Å beneath it as cut"]}, "method": {"name": "r²SCAN on a slab", "program": "dft", "known_error": "In our r²SCAN tests, work functions were 0.2 eV too low on average and up to 0.7 (37 faces of 16 crystals), and five elements' mean surface energies within 21% of measurement; compounds' are untested."}, "notes": ["The surface stress is rough: in our test on one face of a metal, it went from 0.8 to 1.9 N/m with the mesh and the thickness.", "The slab's two sides differ, so its energy and stress are their means, and any pair of numbers is in the order of the terminations.", "The slab is bare and stoichiometric. A learned potential (PET-OMat) chose its cut and starting positions, from which r²SCAN relaxed it, with its middle held. A reconstruction may have been missed, and no other thickness was tried.", "The values leave out spin–orbit coupling.", "The remaining notes are on the crystal's structure and ground state.", "r²SCAN binds trivalent Yb too weakly, by about 0.6 eV for each Yb atom beyond its usual error, and divalent YbCl₂ by 0.4, in our tests against measurement. It also puts Yb's filled 4f levels too high, which narrows the gap of a compound of divalent Yb or closes it."], "caution": "The crystal's structure or ground state is in some doubt; see the notes after the results.", "values": {"mean_surface_energy_J_per_m2": 0.82, "work_function_eV": [3.99, 3.55], "mean_tensile_surface_stress_averaged_over_directions_N_per_m": 1.1, "outer_atoms_move_out_from_slab_middle_A": [{"Pd": -0.2}, {"Pd": -0.27}]}, "structure": {"cell": {"a": 7.887, "c": 3.788}, "sites": [["Yb", "3f", 0.3979, 0, 0], ["Pd", "1a", 0, 0, 0], ["Pd", "2d", "1/3", "2/3", 0.5], ["Pb", "3g", 0.7282, 0, 0.5]], "relaxed_in": "r²SCAN", "starting_structure": "a calculated one from the Materials Project", "slab": {"atoms": 36, "thickness_A": 10.9, "surface_cell": {"a": 8.75, "b": 8.75, "gamma": 102.6}}}, "ground_state": {"method": "r²SCAN", "program": "dft", "energy_above_hull_meV_per_atom": 0, "magnetic_order": "none"}, "notes_on_the_results": {"notes": ["The cut breaks 12.0 Yb–Pb (3.22 to 3.36 Å), 9.4 Yb–Pd (3.07 to 3.14 Å) and 6.7 Pd–Pb (2.86 to 2.90 Å) bonds per nm², for the two new faces together.", "Another cut of this face gives 0.88 J/m², as the mean of its two sides.", "The remaining notes are on the crystal's structure and ground state.", "Learned potentials relaxed some other structures of this formula and put them higher, and DFT didn't calculate them, so one may still be lower.", "Spin–orbit coupling takes the ground state's density of states at the Fermi level from 1.00 to 2.64 per eV per atom. So large a change may come from a sharp peak, and is then unreliable."]}, "run_times": {"this_property": ["The learned potential PET-OMat, first guess at the structure, which DFT may not use (9 atoms): 13 s on 4 vCPUs (AMD EPYC).", "The learned potential PET-OMat, screening and relaxations of candidate slabs, 3 runs (at most 112 atoms): from 41 s (1 face) to 3.4 min (10 faces) on 16 vCPUs, summing to 5.2 min.", "r²SCAN relaxation in a fixed cell, 6 runs (cell with vacuum): from 36 s (18 atoms, 50 k-points, 5 steps) to 8.2 min (72 atoms, 15 k-points, 7 steps) on 16 vCPUs, summing to 14 min.", "r²SCAN single point, 8 runs: from 37 s (18 atoms, 105 k-points, cell with vacuum) to 6.3 min (72 atoms, 28 k-points, cell with vacuum) on 16 vCPUs (AMD EPYC), summing to 16 min.", "r²SCAN single point, 3 runs (9 atoms): from 2.1 min (1,020 k-points) to 2.5 min (1,176 k-points) on 4 vCPUs (AMD EPYC), summing to 6.7 min.", "Together these used 9.7 vCPU-hours.", "These runs were for 6 cuts of its faces together."]}}